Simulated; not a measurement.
{"formula": "LaBr3", "space_group": "P6_3/m", "property": "Seebeck coefficient against doping and temperature", "of": {"carriers": "electrons"}, "method": {"name": "Boltzmann equation at a constant relaxation time, on r²SCAN's bands with spin–orbit coupling and without rVV10", "program": "Our DFT code and BoltzTraP2 26.3.1", "known_error": "In our only tests with gaps over 1 eV in r²SCAN, on three oxides and TiCoSb, whose gaps reach 2.2 eV, it fell short of all 14 measured coefficients, typically by a third."}, "notes": ["BoltzTraP2 interpolated the bands from 45 k-points that symmetry leaves distinct, and misses further points near the edges by about 1 meV.", "Each mass is that of one parabolic band with as many electrons and the same conductivity or Seebeck coefficient.", "The values without an axis are for grains of all orientations side by side.", "While one sign of carrier conducts, the coefficient depends on how the relaxation time changes with energy, and not on its length. The second set of values has scattering in proportion to the density of states, which in doped crystals missed measurements by more, nearly always falling short, and sometimes had the wrong sign.", "Doping only moves the Fermi level in the static crystal's bands, which is crude at 10²¹ per cm³. Phonon drag and polarons are left out, and whether the crystal can be so doped or so heated isn't calculated.", "The remaining notes are on the crystal's structure and ground state.", "Only estimates put some other structures of this formula higher, so one may still be lower. They rest partly on a stored DFT result in VASP's r²SCAN+rVV10, shifted by a fit to the scale of our DFT code's r²SCAN+rVV10, and partly on a structure that a learned potential relaxed, and DFT didn't.", "The gap of a halide in r²SCAN+rVV10 is typically 25 to 35% too narrow, by our tests."], "caution": "Some of these results are doubtful; see the notes after them.", "structure": {"cell": {"a": 7.964, "c": 4.509}, "sites": [["La", "2c", "1/3", "2/3", 0.25], ["Br", "6h", 0.3841, 0.086, 0.25]], "relaxed_in": "r²SCAN+rVV10", "starting_structure": "a measured one from the Crystallography Open Database"}, "values": {"net_doping_per_cm3": [1e+18, 1e+19, 1e+20, 1e+21], "seebeck_coefficient_microvolt_per_K": {"300 K": [-860, -661, -463, -264], "600 K": [-913, -714, -516, -317], "900 K": [-931, -733, -534, -335]}, "seebeck_coefficient_with_scattering_by_density_of_states_microvolt_per_K": {"300 K": [-851, -653, -454, -258], "600 K": [-912, -714, -516, -317], "900 K": [-933, -734, -536, -337]}, "seebeck_coefficient_by_axis_microvolt_per_K": {"a": {"300 K": [-855, -656, -458, -260], "600 K": [-906, -707, -509, -310], "900 K": [-922, -724, -526, -326]}, "c": {"300 K": [-866, -667, -469, -269], "600 K": [-920, -722, -523, -325], "900 K": [-940, -742, -543, -344]}}, "conductivity_over_relaxation_time_1e18_per_ohm_m_s": {"300 K": [0.00022, 0.0022, 0.022, 0.21], "600 K": [0.00012, 0.0012, 0.012, 0.12], "900 K": [8.7e-05, 0.00087, 0.0087, 0.085]}, "conductivity_over_relaxation_time_by_axis_1e18_per_ohm_m_s": {"a": {"300 K": [0.00018, 0.0018, 0.018, 0.17], "600 K": [9.6e-05, 0.00095, 0.0095, 0.092], "900 K": [6.5e-05, 0.00065, 0.0065, 0.064]}, "c": {"300 K": [0.0003, 0.003, 0.03, 0.29], "600 K": [0.00018, 0.0018, 0.018, 0.17], "900 K": [0.00013, 0.0013, 0.013, 0.13]}}, "fermi_level_above_the_conduction_band_bottom_eV": {"300 K": [-0.23, -0.17, -0.11, -0.04], "600 K": [-0.49, -0.37, -0.25, -0.13], "900 K": [-0.76, -0.58, -0.4, -0.22]}, "conductivity_mass_in_electron_masses": {"300 K": [130, 130, 130, 140], "600 K": [230, 230, 230, 240], "900 K": [320, 320, 320, 330]}, "seebeck_mass_in_electron_masses": {"300 K": [17, 17, 17, 16], "600 K": [13, 13, 13, 13], "900 K": [9.9, 9.9, 9.9, 9.7]}, "highest_power_factor_over_relaxation_time_1e10_W_per_m_K2_s": {"300 K": 1.4, "600 K": 1.2, "900 K": 0.96}, "doping_at_that_power_factor_per_cm3": {"300 K": 1e+21, "600 K": 1e+21, "900 K": 1e+21}, "seebeck_coefficient_at_that_power_factor_microvolt_per_K": {"300 K": -264, "600 K": -317, "900 K": -335}, "gap_of_these_bands_eV": 3.39}, "ground_state": {"method": "r²SCAN+rVV10", "program": "our DFT code", "energy_above_hull_meV_per_atom": 0, "magnetic_order": "none"}, "notes_on_the_results": {"notes": ["The electrons are so heavy that they may hop rather than move in bands, which the calculation assumes.", "The bands have a gap of 3.39 eV, against a gap of 3.61 eV without spin–orbit coupling. r²SCAN puts empty f bands too low and filled ones too high, so these results would be unreliable if the narrow f bands of La lay near a band edge, which this calculation doesn't tell.", "Within 0.3 eV of their bottom, the conduction bands have minima at A (one valley, shared by 2 bands), at Γ (one valley, 0.06 eV higher), at H (2 valleys, 0.06 eV higher), at L (3 valleys, 0.09 eV higher) and further off at other points. Valleys with a barrier of under 15 meV between them count as one.", "The highest power factor is sought among the dopings of 10¹⁷ to 10²¹ per cm³ that give the coefficient the carriers' own sign, and leave the Fermi level within 0.5 eV of the gap. At 300, 600 and 900 K it is still rising at one of those limits."]}, "run_times": {"this_property": ["Our DFT code, r²SCAN single point, 2 runs (8 atoms): 11 s (200 k-points) and 13 s (45 k-points) on 4 vCPUs (Intel Xeon).", "Our DFT code, r²SCAN single point with band energies, 2 runs (8 atoms, 45 k-points): 6 s (bands at 9 k-points) and 22 s (bands at 57 k-points) on 4 vCPUs (Intel Xeon).", "Our DFT code, r²SCAN+SOC single point with band energies, 2 runs (8 atoms, 45 k-points): 9 s (bands at 25 k-points) and 12 s (bands at 60 k-points) on 16 vCPUs (AMD EPYC).", "BoltzTraP2, band interpolation and Boltzmann transport (8 atoms, 15 bands, 45 irreducible k-points): 5 s on 4 vCPUs (Intel Xeon).", "BoltzTraP2, band interpolation and search for valleys (8 atoms, 15 bands, 45 irreducible k-points): 2 s on 4 vCPUs (Intel Xeon).", "Together these used 9.5 vCPU-minutes."]}}